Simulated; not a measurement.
{"formula": "Ba12Ag2Au5", "space_group": "C2/m", "property": "Bader charges", "method": {"name": "r²SCAN, with Bader's analysis of the density", "program": "our DFT code", "known_error": "In our tests on over 100 crystals, our DFT code's and VASP's mean charges of an element differed by 0.01 e in the median, and by about 0.3 e at most, in perchlorates, where our DFT code's match a calculation with all the electrons."}, "notes": ["Sites are numbered by element in the order of the structure's list, and are given only where an element's atoms differ by 0.05 e or more.", "A Bader charge is not an oxidation state: in a salt it's usually smaller, and in an alloy it also counts how the atoms share the space.", "Our own script averages the atoms' charges, and gives any maximum of the density on a bond between two like atoms of a non-metal or metalloid to those atoms.", "The values leave out spin–orbit coupling."], "caution": "Some of these results are doubtful; see the notes after them.", "structure": {"cell": {"a": 17.365, "b": 8.823, "c": 11.883, "beta": 107.83}, "sites": [["Ba", "4i", 0.0802, 0, 0.8017], ["Ba", "4i", 0.4608, 0, 0.1634], ["Ba", "8j", 0.1307, 0.252, 0.4994], ["Ba", "8j", 0.1901, 0.2439, 0.1525], ["Ag", "4g", 0, 0.1655, 0], ["Au", "2c", 0, 0, 0.5], ["Au", "4i", 0.2658, 0, 0.0105], ["Au", "4i", 0.2822, 0, 0.6329]], "relaxed_in": "r²SCAN", "starting_structure": "a calculated one from the Alexandria database"}, "values": {"mean_charges_e": null}, "ground_state": {"method": "r²SCAN", "program": "our DFT code", "energy_above_hull_meV_per_atom": 55, "magnetic_order": "none"}, "notes_on_the_results": {"notes": ["A run for this analysis departs from the ground state's: a moment differs by 0.43 μB. So one of the two isn't converged, or they are in different states. For that reason its figures, which follow, don't count as the crystal's values.", "Bader charges, in e, as each element's mean: Ba +0.94, Ag −1.30 and Au −1.75.", "Where an element's atoms differ, their charges by site are: Ba1 +0.95, Ba2 +0.94, Ba3 +0.85, Ba4 +1.04, Au1 −1.95, Au2 −1.57 and Au3 −1.82.", "The atoms' regions have mean volumes, in Å³, of: Ba 42.5, Ag 47.1 and Au 52.5.", "The remaining notes are on the crystal's structure and ground state.", "No moments are counted, by the atomic spheres and the net moment, but the run that gives the ground state's energy is spin-polarised, which the real crystal may not be. Its spin density's absolute value adds up to 0.08 μB per atom. Other results here may be for a state without spin."]}, "run_times": {"this_property": ["Our DFT code, r²SCAN single point with Bader charges (19 atoms, 120 k-points, spin-polarised): 6.2 min on 16 vCPUs (Intel Xeon)."]}}